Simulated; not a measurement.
{"title": "Si₂Cl₆(g) + H* → SiCl₃* + SiHCl₃(g), at a surface Si atom on H-covered Si(110)", "sort": "exchange with a surface group", "process": "epitaxy on Si from the vapour, or its doping, pretreatment or contamination", "equation": "Si₂Cl₆(g) + H* → SiCl₃* + SiHCl₃(g)", "surface": "H-covered Si(110): unreconstructed. Each dangling bond bears H. The site is a surface Si atom. In the equation, * marks a group on the surface.", "molecules": ["hexachlorodisilane"], "series": [{"series": "exchange with a surface group, as the reaction changes (crystal: Si; face: (110); cover of the other sites: H; at a surface Si atom)", "what_changes": "the reaction", "here": "Si₂Cl₆(g) + H* → SiCl₃* + SiHCl₃(g)"}, {"series": "exchange with a surface group, as the face changes (reaction: Si₂Cl₆(g) + H* → SiCl₃* + SiHCl₃(g); crystal: Si; cover of the other sites: H; at a surface Si atom)", "what_changes": "the face", "here": "(110)"}, {"series": "exchange with a surface group, as the crystal changes (reaction: Si₂Cl₆(g) + H* → SiCl₃* + SiHCl₃(g); face: (110); cover of the other sites: H)", "what_changes": "the crystal", "here": "Si, at a surface Si atom"}], "method": {"slab": "The slab has 5 atomic layers, and was built at the bulk's r²SCAN+rVV10 lattice constants. Its lowest layer is held, as is the underside's ending of H. The top's reconstruction and cover were chosen, and weren't tested against others. For this record DFT relaxed all but the 24 held atoms of the slab's 84 (Si₆₀H₂₄), in a periodic cell of 11.53 by 10.87 Å at 90° (1.25 nm²) that is 27.5 Å high. Any DFT that went into making the slab beforehand, as for its lattice constants, was done in our DFT code, another plane-wave PAW code.", "dft": "Plane-wave PAW DFT in VASP 6.6.1, with a cutoff of 500 eV, a 2×2 mesh of k-points shifted from Γ by 0.5 and 0.5 of a step, Gaussian smearing of 0.02 eV and a dipole correction. Each gas is one molecule in a box, at the same cutoff. The PAW datasets are VASP's Cl_h, H_GW and Si, whose projectors are applied in real space on slabs. Structures were converged on r²SCAN+rVV10's own forces, to 0.03 eV/Å unless a doubt says otherwise, by our optimiser, in which a learned potential only chooses the next point, or for some of this step's minima by a preconditioned L-BFGS on DFT's forces alone. Each energy is then a single point from a fresh start, with its total moment held at a whole number. Where a closed shell on a slab had orbitals that polarise easily, or a narrow gap, a start with opposed moments was tried too, and a triplet if that won, if the gap was narrow or, in r²SCAN+rVV10, if one atom had filled and empty levels close together. A molecule with a small gap was tried at other total moments. Other methods began from r²SCAN+rVV10's moments, and on a slab kept an open shell's total. The lowest state is given, and that search can miss a lower one. The values in HSE06-D3(BJ), rev-vdW-DF2 and RPBE are such single points on r²SCAN+rVV10's structures, and not those methods' own minima or saddles. RPBE has no dispersion term, so can put a state that dispersion binds, as it does a large adsorbed molecule, far too high. Short launches in RPBE start each run, seed its spins, and print the charges of r²SCAN+rVV10's orbitals, which they then hold still. Their energies and forces, of which VASP can warn, aren't used.", "search": "Paths were searched with the potential PET-MAD (PET-MAD-S 1.6, learned from r²SCAN without spin), with D3(BJ) added. From 1 choice of reacting atoms it relaxed 109 poses with the bonds half made, tried to climb from 16 of them to saddles, and drove the bonds from 10 other starts, and found 4 paths, repeats included. One of the lowest paths was then tried in DFT. A path, or another reaction altogether, may exist.", "zero_point_terms": "They are harmonic, from the vibrations of 15 atoms at and around the reacting bonds, with all the others held. Each is for r²SCAN+rVV10's own states, and needn't suit a method whose value is between others. DFT's are from central differences of 0.03 Å, which soften the turning of an X–H, so that a free H₂'s or HF's reads up to about 200i cm⁻¹. "}, "known_errors": ["This sort of step hasn't been checked against measurements. Where 17 of our saddles' energies from the gas were set against experiments, mostly for small molecules on silicon and metals, r²SCAN+rVV10 was off by 0.38 eV on average (70% of their mean size), and too low in 16. On the same structures the error was 0.30 eV (55%) in rev-vdW-DF2, 0.28 eV (51%) in RPBE. These checks, and any counts of repeated searches, are from calculations in our DFT code, another code. On our DFT code's structures for 81 cases, VASP's barriers and energies differed from that code's by a mean 0.016 eV in r²SCAN+rVV10 (1.4% of their mean size), by 0.009 eV or less in HSE06-D3(BJ) and RPBE (under 1%), and by 0.031 eV in rev-vdW-DF2 (3%). In the 38 quickest of 64 cases that were repeated whole, r²SCAN+rVV10's values differed by a median 0.013 eV (1%). But three of those searches ended with another path or site, and had values up to fourfold, or 1.5 eV, apart.", "In 94 random steps of this kind, a second search with two to four times the tries found a path more than 0.1 eV lower, or one with no barrier, in 6, where barriers averaged 1.0 eV. Six slower ones hadn't ended, and neither search can find a mechanism that wasn't among its routes.", "In our DFT code, a finer k-mesh moved barriers and reaction energies by under 0.01 eV on average (under 1%), and by 0.17 eV at most.", "Energies are electronic ones, extrapolated to no smearing, with no zero-point, thermal or entropy terms and no spin–orbit coupling. They hold for this slab and coverage, and the slab's size wasn't varied for this case."], "reacting_bonds": {"where_the_product's_search_began": "the two bonds swap partners", "bonds_to_form": ["Si85–Si5", "Si86–H83"], "bonds_to_break": ["Si85–Si86", "Si5–H83"]}, "outcome": "No path for this step was found, so the barrier is unknown. One search ended thus: “The search hadn't ended after 272 DFT calculations.” The product is the lowest that a separate search with the potential found, relaxed by DFT.", "values": [{"quantity": "barrier", "definition": "No path was found.", "eV": null}, {"quantity": "adsorption energy", "definition": "The energy of the adsorbed complex less that of the reactants apart. It's negative where the gas binds, before it reacts. Only places near the reacting sites were searched.", "eV": {"r²SCAN+rVV10": -0.4, "HSE06-D3(BJ)": -0.56, "rev-vdW-DF2": -0.43, "RPBE": 0.33}, "agreement": "The slab's 3 methods with dispersion agree on the sign, and span 0.16 eV, or 40% of r²SCAN+rVV10's value. RPBE, without dispersion, has the opposite sign to r²SCAN+rVV10.", "zero_point_term_to_add_eV": {"r²SCAN+rVV10": 0.01}}, {"quantity": "reaction energy", "definition": "The energy of the products apart less that of the reactants apart. It's negative where the step releases energy.", "eV": {"r²SCAN+rVV10": -0.18, "HSE06-D3(BJ)": -0.34, "rev-vdW-DF2": -0.22, "RPBE": 0.26}, "agreement": "The slab's 3 methods with dispersion agree on the sign, and span 0.16 eV, or 89% of r²SCAN+rVV10's value. RPBE, without dispersion, has the opposite sign to r²SCAN+rVV10.", "zero_point_term_to_add_eV": {"r²SCAN+rVV10": 0.02}}], "notes": ["HSE06-D3(BJ)'s exact exchange is on VASP's coarser grid (PRECFOCK = Fast). "], "states": {"about": "All of these are r²SCAN+rVV10's, unless a key names another method. An atom's number is its place in the cell, and a bonded neighbour is any atom within about 1.3 times the sum of the covalent radii, which at a saddle can be a mere contact. Energies count from the surface before the step, with any arriving gas far away. Stiff vibrations are the harmonic ones above 1300 cm⁻¹, of the atoms around the reacting bonds alone. A slab's gap and edges are those of the whole thin slab at its k-points, surface states and underside included, so they aren't the material's own. Those points omit Γ, so they can overstate even the slab's gap, and serve only to compare states. Where a molecule has no bound empty level, its LUMO is a state of its box. The dipole is the whole cell's, and is positive where its positive end is on top. Bader's charges are left out where their basins were doubtful, and on a slab with covalent bonds between like atoms, where their signs can mislead. Hirshfeld's are on another scale, and are usually several times smaller. ", "in_order": [{"state": "the surface before the step", "is": "a minimum", "lengths_Å": {"Si5–H83": 1.49}, "stiff_vibrations_per_cm": [2144, 2147, 2151], "bonded_neighbours_Å": {"Si5": "H83 1.49, Si2 2.34, Si3 2.34, Si17 2.35", "H83": "Si5 1.49"}, "hirshfeld_charges_e": {"Si5": 0.07, "H83": -0.07}, "gap_eV": {"r²SCAN+rVV10": 2.07, "HSE06-D3(BJ)": 2.51}, "band_edges_from_the_vacuum_eV": {"r²SCAN+rVV10": {"highest_filled": -5.3, "lowest_empty": -3.23}, "HSE06-D3(BJ)": {"highest_filled": -5.53, "lowest_empty": -3.02}}, "dipole_e_Å": 0.0}, {"state": "the arriving gas", "is": "a molecule of Si₂Cl₆", "lengths_Å": {"Si85–Si86": 2.33}, "bonded_neighbours_Å": {"Si85": "Cl91 2.03, Cl90 2.03, Cl92 2.03, Si86 2.33", "Si86": "Cl87 2.03, Cl88 2.03, Cl89 2.03, Si85 2.33"}, "hirshfeld_charges_e": {"Si85": 0.26, "Si86": 0.26}, "homo_lumo_gap_eV": {"r²SCAN+rVV10": 6.09, "HSE06-D3(BJ)": 6.82}}, {"state": "the adsorbed complex", "is": "a minimum off the path, the lowest that was found with the gas whole, which may lie at another site", "energy_eV": -0.4, "lengths_Å": {"Si85–Si86": 2.35, "Cl87–H75": 2.84, "Cl90–H76": 2.92}, "stiff_vibrations_per_cm": [2132, 2154, 2156], "bonded_neighbours_Å": {"H75": "Si4 1.49", "H76": "Si6 1.49", "Si85": "Cl91 2.03, Cl90 2.03, Cl92 2.03, Si86 2.35", "Si86": "Cl87 2.03, Cl88 2.03, Cl89 2.03, Si85 2.35", "Cl87": "Si86 2.03", "Cl90": "Si85 2.03"}, "hirshfeld_charges_e": {"H75": -0.08, "H76": -0.08, "Si85": 0.27, "Si86": 0.27, "Cl87": -0.05, "Cl90": -0.05}, "gap_eV": {"r²SCAN+rVV10": 2.07, "HSE06-D3(BJ)": 2.51}, "dipole_e_Å": 0.02}, {"state": "the surface after the step", "is": "a minimum", "lengths_Å": {"Si85–Si5": 2.36}, "stiff_vibrations_per_cm": [2171, 2176], "bonded_neighbours_Å": {"Si5": "Si2 2.35, Si3 2.35, Si85 2.36, Si17 2.39", "Si85": "Cl92 2.05, Cl90 2.05, Cl91 2.05, Si5 2.36"}, "hirshfeld_charges_e": {"Si5": 0.0, "Si85": 0.27}, "gap_eV": {"r²SCAN+rVV10": 2.06, "HSE06-D3(BJ)": 2.5}, "band_edges_from_the_vacuum_eV": {"r²SCAN+rVV10": {"highest_filled": -5.65, "lowest_empty": -3.59}, "HSE06-D3(BJ)": {"highest_filled": -5.91, "lowest_empty": -3.41}}, "dipole_e_Å": -0.24}, {"state": "the leaving gas", "is": "a molecule of SiHCl₃", "lengths_Å": {"Si86–H83": 1.47}, "stiff_vibrations_per_cm": [2301], "bonded_neighbours_Å": {"H83": "Si86 1.47", "Si86": "H83 1.47, Cl88 2.03, Cl89 2.03, Cl87 2.03"}, "hirshfeld_charges_e": {"H83": -0.06, "Si86": 0.35}, "homo_lumo_gap_eV": {"r²SCAN+rVV10": 7.49, "HSE06-D3(BJ)": 8.23}}]}, "structures": {"about": "Positions in Å of the reacting groups and the atoms that hold them, with the vacuum along +z. The slab is periodic in its plane, so two bonded atoms may be printed a cell apart. The minima and saddles are r²SCAN+rVV10's.", "the surface before the step": "Si2 3.84 1.37 14.87; Si3 7.69 1.37 14.87; Si5 5.76 2.71 14.87; Si17 5.76 4.08 12.96; H83 5.76 3.58 16.08", "the surface after the step": "Si2 3.81 1.32 14.85; Si3 7.72 1.32 14.85; Si5 5.76 2.62 14.96; Si17 5.77 4.08 13.06; Si85 5.77 3.11 17.27; Cl90 4.12 4.07 18.01; Cl91 5.77 1.26 18.16; Cl92 7.41 4.08 18.01"}, "run_times": ["relaxations with the learned potential PET-MAD and D3(BJ) (84 atoms): 26 s on 8 vCPUs (AMD EPYC).", "search for the step's paths with the learned potential PET-MAD and D3(BJ) (92 atoms): 3,591 s on 16 vCPUs (AMD EPYC).", "r²SCAN+rVV10 relaxation in VASP, with the learned potential PET-MAD choosing the steps, 4 runs (84 to 92 atoms): 240 to 1,437 s each on 32 vCPUs (AMD EPYC, Intel Xeon).", "r²SCAN+rVV10 single point in VASP, after a rough start in RPBE, 5 runs (84 to 92 atoms): 302 to 495 s each on 32 vCPUs (AMD EPYC, Intel Xeon).", "r²SCAN+rVV10 relaxation of a molecule in VASP, with the learned potential PET-MAD choosing the steps, 2 runs (5 to 8 atoms): 103 to 503 s each on 8 vCPUs (Intel Xeon).", "r²SCAN+rVV10 single point of a molecule in VASP, after a rough start in RPBE, 2 runs (5 to 8 atoms): 113 to 151 s each on 8 vCPUs (AMD EPYC).", "r²SCAN+rVV10 search for saddles and their ends in VASP, with the learned potential PET-MAD choosing the steps (92 atoms): 86,483 s on 32 vCPUs (Intel Xeon).", "search for the lowest product with the learned potential PET-MAD and D3(BJ) (92 atoms): 126 s on 16 vCPUs (Intel Xeon).", "rev-vdW-DF2 single point of a molecule in VASP, after a rough start in RPBE, 2 runs (5 to 8 atoms): 37 to 61 s each on 8 vCPUs (AMD EPYC).", "RPBE single point of a molecule in VASP, after a rough start in RPBE, 2 runs (5 to 8 atoms): 22 to 37 s each on 8 vCPUs (AMD EPYC, Intel Xeon).", "HSE06-D3(BJ) single point of a molecule in VASP, after a rough start in RPBE, 2 runs (5 to 8 atoms): 23 to 34 s each on 8 vCPUs (AMD EPYC, Intel Xeon).", "rev-vdW-DF2 single point in VASP, after a rough start in RPBE, 3 runs (84 to 92 atoms): 202 to 318 s each on 16 vCPUs (AMD EPYC, Intel Xeon).", "RPBE single point in VASP, after a rough start in RPBE, 3 runs (84 to 92 atoms): 132 to 291 s each on 16 vCPUs (Intel Xeon).", "HSE06-D3(BJ) single point in VASP, after a rough start in RPBE, 3 runs (84 to 92 atoms): 569 to 1,249 s each on 32 vCPUs (AMD EPYC, Intel Xeon).", "r²SCAN+rVV10 force constants by finite differences in VASP, 3 runs (84 to 92 atoms): 3,442 to 5,658 s each on 32 vCPUs (AMD EPYC, Intel Xeon).", "r²SCAN+rVV10 force constants by finite differences in VASP, 2 runs (5 to 8 atoms): 752 to 1,867 s each on 8 vCPUs (AMD EPYC).", "r²SCAN+rVV10 relaxation in VASP, by a preconditioned L-BFGS (87 atoms): 1,133 s on 32 vCPUs (Intel Xeon)."]}